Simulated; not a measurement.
{"film": "amorphous InGaZnO₄", "defect": "one added H", "series": "Added H atoms in amorphous InGaZnO₄, from site to site", "method": "Plane-wave PAW DFT in our DFT code, at the one k-point (¼, ¼, ¼) and at the film's own fixed lattice. r²SCAN found the structures, with the middle of a smooth cutoff at 330 eV in the searches and then at 540 eV. HSE06, DD-PBE0 and HISS are single points at those structures, at 510 eV. DD-PBE0 has 1/ε∞ = 0.276 of exact exchange, by the film's calculated ε∞, and HISS is a double range-separated hybrid. An even number of electrons was relaxed without spin, and then tested for a lower magnetic state in r²SCAN, but in the hybrids only at saddles with a narrow gap. \"HSE06, relaxed\" is no single point, but has each structure converged again in HSE06. At each charge DFT relaxed starting structures about the site, and for a full shell that stayed there a learned potential proposed more. The lowest form at the site was taken, which needn't be the lowest in the cell. Where hops were searched, it then settled, step by step, into any lower minimum that it reaches with its electrons kept, either over less than 0.2 eV or, if that minimum is no hop away, by a way no higher than its lowest hop. Values are for the settled form unless they say otherwise. H was searched throughout one sphere, of radius 3.5 Å about an O, so its forms lie at different places. At +1 it's a hydroxyl. At −1 it was searched as H⁻ on metal, and separately as a hydroxyl beside two electrons that metals trap within 4.2 Å of the H, and a level takes the lower of those in each method unless it says otherwise. That second search mostly began by drawing two metals together as the O between them made way. It had no learned potential, hops or settling, so how fast its form arises is unknown, and charge 0 wasn't started from it. A hop moves an O or H by over 1.5 Å to another site, or changes what an H is bonded to. It keeps any trapped electrons at every minimum and saddle on its way, and in r²SCAN has a barrier back of at least 0.15 eV. Its barrier is r²SCAN's highest saddle over the start, with no zero-point energy or correction for images. Where it has several, those within 0.1 eV of that one were tested too, and some lower ones, as where its prefactor is large. Its rate adds the waiting time over any of them that lengthens the wait by a quarter or more in some method. An untested one may still be the slowest. A rate is along that one way, and counts no time in any minimum but the start. A hop's end may fall further. A single hop may be undone, so these aren't the activation energies of diffusion. Climbing-image nudged elastic bands (NEBs) ran towards the likeliest neighbouring minima. A saddle was sought at each hump, and any that converged was relaxed down both sides, until saddles, or NEBs with no hump, joined the two ends, or a few rounds had run. The lowest hops found are given, with each sort of end in turn. Rates are from harmonic transition-state theory with quantum modes and no thermal expansion, times Skodje and Truhlar's tunnelling factor for a parabolic barrier. A prefactor is one saddle's rate divided by exp(−barrier/kT), so it includes the zero-point energy, which the barrier leaves out. Every method's rate has r²SCAN's prefactor, in which any other mode within 15 cm⁻¹ of zero counts as 15. The modes are the whole cell's, at the lower cutoff. Structures and charges are r²SCAN's. In, Ga and Zn count as bonded to O within 2.65, 2.35 and 2.5 Å, and to H within 2.45, 2.2 and 2.25. A bond to O is broken or made if it passes that by 0.15 Å on both sides. Coordinates are in Å from the O, the vacant site, the H or the middle of two H.", "film's_making": "The film is modelled by 8 cubic, periodic and stoichiometric cells of 168 atoms, with no surface and no hydrogen of their own. A learned potential cooled each from a melt, at 10 K/ps from 1,900 to 700 K, at no pressure. r²SCAN relaxed the cells to zero pressure, though a cube keeps a shear stress of about 1 GPa, and aged them: it put a vacancy (neutral, and +2) or a proton at each O, or a hydride beside each metal atom, relaxed, undid that and relaxed again, and kept any form that was over 0.04 eV lower with no O–O or metal–metal bond. A wider search can still find lower ones. A sputtered or ALD film isn't made so, and its structure may differ.", "known_errors": "At 34 sites r²SCAN's search was repeated with twice the effort and another seed. Of their 50 lowest barriers, 37 stayed within 0.05 eV. The rest moved by a median of 24%, and three several-fold, mostly as the defect began in another form. At the full cutoff and with opposite finite differences, 12 hops' r²SCAN prefactors moved by 0.08 of a decade (root mean square; 20%), but the harmonic approximation itself wasn't tested. Converged again in cells eight times as large, in r²SCAN at the lower cutoff, 61 barriers moved by 0.10 eV (root mean square; 12% of their mean), and most where the defect rearranges the film widely. Nine more had saddles whose filled level lay over r²SCAN's conduction edge or within 0.3 eV of it, and at least four of those ionised. Even with their electrons kept at the defect, the nine fell by 25% on average (17% in HSE06 at those structures), and two by over 75%. At the same structures, 31 r²SCAN barriers differed in VASP by 0.05 eV (root mean square; 6%). Against the RPA at the same structures, 36 barriers of defects with H were on average 12% lower in r²SCAN, and 7 to 8% in HSE06 and DD-PBE0, while HISS's scattered by 12%. For 24 of bare vacancies, the root mean square difference was 5% in HSE06 and DD-PBE0, 10% in r²SCAN and 14% in HISS. ", "lab_check": "We found no measurement of single hops in a film, or of H⁻'s, so only H⁺'s long-range diffusion was tested. For H⁺ in crystalline In₂O₃, HSE06's diffusivity at 450 °C was 6 times the measured one, within our bar of 30 times, but its activation energy was 44% (0.21 eV) too high, which misses our bar of 25%. In amorphous InGaZnO₄, HSE06's diffusivity (a geometric mean of eight cells) was off from four measured ones by a factor of 12 (from the logarithms' root mean square), within the bar of 30, being about 12 times too low at 100 °C and 19 times too high at 400. Its activation energy was 54% (0.44 eV) over the slope through those four, which misses the bar of 25%, and the other methods' were 46 to 68% over. The search was widened after the first comparison, in which HSE06 had a factor of 14 and 61%. The four are from one study, by way of a later paper's figure, of films rich in H whose ratio we took to be 1:1:1, and don't lie on one line: deuterium's slope up to 200 °C is 0.89 eV, and H's from 300 °C is 1.29. In crystalline ZnO, where we set no bar as measured slopes disagree, HSE06's diffusivity at 300 °C was about 85 times two measured ones, which traps may lower. Models of films' anneals and transistors' drift that were built on like calculations have missed their tests against measurements.", "cell": {"atoms": "In24 Ga24 Zn24 O96", "side_Å": 12.75, "film's_density_g/cm³": 5.84}, "site": "cell 6, site 166, an O that was chosen at random, apart from its cell's others", "charges": [{"charge": "+1", "start": {"hydrogen_is": "a hydroxyl", "hydrogen": [{"nearest_O_Å": 0.996, "next_O_Å": 1.8, "between_those_O_Å": 2.78, "nearest_O's_metals": "Ga at 1.96 Å (5 O), Zn at 2.12 Å (4 O), In at 2.40 Å (5 O)", "Bader_charge_e": 0.62}]}, "search": "27 relaxations at neighbouring places, 46 NEBs and 52 saddles", "hops": [{"hop": "the proton moves to another O", "saddles_on_the_way": 1, "H_moves_Å": [0.84], "film's_change": {"furthest_move": "In by 0.23 Å"}, "saddle": {"its_unstable_mode_moves_most": "H", "hydrogen": [{"nearest_O_Å": 1.215, "next_O_Å": 1.27, "between_those_O_Å": 2.48, "nearest_O's_metals": "Ga at 1.98 Å (5 O), Zn at 2.02 Å (4 O), Zn at 2.07 Å (5 O)", "Bader_charge_e": 0.62}], "atoms_within_3.5_Å_of_the_moving_H_xyz": "H 0.00 0.00 0.00; O 0.01 -1.04 -0.63; O 0.22 1.07 0.65; Zn 1.25 -1.97 0.73; Ga 0.58 0.78 2.53; In 1.74 1.97 -0.78; Zn 1.60 -1.22 -1.86; O 2.02 -0.51 1.97; O -1.45 2.11 -1.30; Zn -1.24 2.57 0.52; Ga -1.33 -2.48 -0.87; In -2.77 0.52 -1.42; O -3.14 0.39 0.67; O -1.65 -2.59 1.03; O 2.14 0.59 -2.41; O 2.95 -1.45 -0.35", "imaginary_wavenumber_cm⁻¹": 1020}, "end": {"hydrogen_is": "a hydroxyl", "hydrogen": [{"nearest_O_Å": 0.998, "next_O_Å": 1.8, "between_those_O_Å": 2.76, "nearest_O's_metals": "Ga at 2.01 Å (5 O), Zn at 2.05 Å (4 O), Zn at 2.12 Å (5 O)", "Bader_charge_e": 0.62}]}, "end_over_the_start_eV": {"r²SCAN": 0.1, "HSE06": 0.1, "DD-PBE0": 0.1, "HISS": 0.09, "HSE06, relaxed": 0.1}, "barrier_eV": {"r²SCAN": 0.26, "HSE06": 0.28, "DD-PBE0": 0.29, "HISS": 0.36, "HSE06, relaxed": 0.28}, "barrier's_range_across_methods": {"eV": 0.11, "percent_of_their_mean": 36}, "zero-point_change_eV": -0.14, "rates": {"100 °C": {"prefactor_THz": 490.0, "log10_of_the_rate_per_second": {"r²SCAN": 11.2, "HSE06": 10.9, "DD-PBE0": 10.7, "HISS": 9.8, "HSE06, relaxed": 10.9}, "range_in_decades": 1.4, "H's_rate_over_D's": 2.8}, "250 °C": {"prefactor_THz": 170.0, "log10_of_the_rate_per_second": {"r²SCAN": 11.8, "HSE06": 11.6, "DD-PBE0": 11.4, "HISS": 10.7, "HSE06, relaxed": 11.5}, "range_in_decades": 1.0, "H's_rate_over_D's": 2.3}, "400 °C": {"prefactor_THz": 100.0, "log10_of_the_rate_per_second": {"HSE06": 11.9, "DD-PBE0": 11.8, "HISS": 11.3, "HSE06, relaxed": 11.9}, "range_in_decades": 0.6, "H's_rate_over_D's": 2.0}}, "notes": ["No rate is given where the highest saddle counted, with its zero-point energy, is under 2kT, or where it would pass kT/h, as the theory then fails."]}, {"hop": "the proton moves to another O", "saddles_on_the_way": 1, "H_moves_Å": [1.68], "film's_change": {"furthest_move": "O by 0.25 Å"}, "saddle": {"its_unstable_mode_moves_most": "H", "hydrogen": [{"nearest_O_Å": 1.227, "next_O_Å": 1.24, "between_those_O_Å": 2.4, "nearest_O's_metals": "Ga at 1.95 Å (5 O), Zn at 2.17 Å (5 O), In at 2.19 Å (5 O)", "Bader_charge_e": 0.61}], "atoms_within_3.5_Å_of_the_moving_H_xyz": "H 0.00 0.00 0.00; O 0.78 0.01 0.94; O -0.83 0.53 -0.75; Zn -0.87 1.41 1.05; In 2.35 0.61 -0.46; O 0.38 -2.61 -0.46; In -2.31 -0.96 -1.03; O 1.38 1.97 -1.64; Ga -0.33 1.69 -2.36; Ga 1.00 -0.54 2.80; O -2.75 -1.00 1.05; O 0.37 2.81 1.49; O 2.62 -0.80 -2.08; O -0.60 0.61 3.38", "imaginary_wavenumber_cm⁻¹": 1125}, "end": {"hydrogen_is": "a hydroxyl", "hydrogen": [{"nearest_O_Å": 0.977, "next_O_Å": 2.08, "between_those_O_Å": 2.68, "nearest_O's_metals": "Zn at 2.06 Å (4 O), Ga at 2.12 Å (5 O), In at 2.17 Å (5 O)", "Bader_charge_e": 0.58}]}, "end_over_the_start_eV": {"r²SCAN": 0.48, "HSE06": 0.48, "DD-PBE0": 0.48, "HISS": 0.48, "HSE06, relaxed": 0.49}, "barrier_eV": {"r²SCAN": 0.87, "HSE06": 0.89, "DD-PBE0": 0.91, "HISS": 0.98, "HSE06, relaxed": 0.9}, "barrier's_range_across_methods": {"eV": 0.11, "percent_of_their_mean": 12}, "zero-point_change_eV": -0.13, "rates": {"100 °C": {"prefactor_THz": 880.0, "log10_of_the_rate_per_second": {"r²SCAN": 3.2, "HSE06": 2.9, "DD-PBE0": 2.7, "HISS": 1.7, "HSE06, relaxed": 2.8}, "range_in_decades": 1.5, "H's_rate_over_D's": 5.6}, "250 °C": {"prefactor_THz": 200.0, "log10_of_the_rate_per_second": {"r²SCAN": 5.9, "HSE06": 5.7, "DD-PBE0": 5.6, "HISS": 4.8, "HSE06, relaxed": 5.6}, "range_in_decades": 1.1, "H's_rate_over_D's": 3.1}, "400 °C": {"prefactor_THz": 100.0, "log10_of_the_rate_per_second": {"r²SCAN": 7.5, "HSE06": 7.4, "DD-PBE0": 7.2, "HISS": 6.7, "HSE06, relaxed": 7.3}, "range_in_decades": 0.8, "H's_rate_over_D's": 2.4}}}, {"hop": "the proton moves to another O", "saddles_on_the_way": 3, "H_moves_Å": [4.03], "film's_change": {"furthest_move": "Zn by 0.52 Å", "move_over_0.5_Å": "1 Zn"}, "saddle": {"its_unstable_mode_moves_most": "H", "hydrogen": [{"nearest_O_Å": 1.168, "next_O_Å": 1.24, "between_those_O_Å": 2.4, "nearest_O's_metals": "Ga at 1.84 Å (4 O), In at 2.10 Å (6 O)", "Bader_charge_e": 0.62}], "atoms_within_3.5_Å_of_the_moving_H_xyz": "H 0.00 0.00 0.00; O -0.25 1.12 0.22; O 0.07 -1.24 -0.12; Zn -1.87 -0.78 -0.52; In -0.22 0.94 2.30; In 1.49 -1.09 -1.83; Ga 0.27 -2.14 1.58; O -1.36 -1.02 2.27; Ga -1.28 2.52 -0.39; O 1.38 -0.90 2.53; O -1.70 -1.03 -2.36; O 0.64 0.30 -3.06; O 2.91 -1.41 -0.29; O 2.06 2.29 -1.37; O -3.35 0.03 0.43", "imaginary_wavenumber_cm⁻¹": 582}, "end": {"hydrogen_is": "a hydroxyl", "hydrogen": [{"nearest_O_Å": 0.996, "next_O_Å": 1.78, "between_those_O_Å": 2.73, "nearest_O's_metals": "Ga at 1.88 Å (4 O), Zn at 2.14 Å (4 O), In at 2.21 Å (6 O)", "Bader_charge_e": 0.63}]}, "end_over_the_start_eV": {"r²SCAN": 0.7, "HSE06": 0.71, "DD-PBE0": 0.7, "HISS": 0.68, "HSE06, relaxed": 0.72}, "barrier_eV": {"r²SCAN": 1.04, "HSE06": 1.09, "DD-PBE0": 1.11, "HISS": 1.19, "HSE06, relaxed": 1.1}, "barrier's_range_across_methods": {"eV": 0.15, "percent_of_their_mean": 13}, "zero-point_change_eV": -0.13, "other_saddles_that_slow_it": [{"over_r²SCAN's_highest_eV": {"r²SCAN": -0.05, "HSE06": -0.07, "DD-PBE0": -0.09, "HISS": -0.16}, "imaginary_wavenumber_cm⁻¹": 168, "zero-point_change_eV": -0.03, "prefactor_THz": {"100 °C": 17.0, "250 °C": 17.0, "400 °C": 17.0}}, {"over_r²SCAN's_highest_eV": {"r²SCAN": -0.11, "HSE06": -0.25, "DD-PBE0": -0.29, "HISS": -0.44}, "imaginary_wavenumber_cm⁻¹": 115, "zero-point_change_eV": 0.03, "prefactor_THz": {"100 °C": 1.7, "250 °C": 2.3, "400 °C": 2.6}}], "rates": {"100 °C": {"prefactor_THz": 360.0, "log10_of_the_rate_per_second": {"r²SCAN": -0.6, "HSE06": -0.7, "DD-PBE0": -0.8, "HISS": -1.5, "HSE06, relaxed": -0.9}, "range_in_decades": 1.0, "H's_rate_over_D's": 1.3}, "250 °C": {"prefactor_THz": 140.0, "log10_of_the_rate_per_second": {"r²SCAN": 3.2, "HSE06": 3.1, "DD-PBE0": 3.1, "HISS": 2.6, "HSE06, relaxed": 3.0}, "range_in_decades": 0.6, "H's_rate_over_D's": 1.2}, "400 °C": {"prefactor_THz": 82.0, "log10_of_the_rate_per_second": {"r²SCAN": 5.2, "HSE06": 5.3, "DD-PBE0": 5.2, "HISS": 4.9, "HSE06, relaxed": 5.2}, "range_in_decades": 0.4, "H's_rate_over_D's": 1.2}}, "notes": ["Its rates, and H's over D's (in r²SCAN), count the other saddles given too, while the barrier and the prefactor beside them are those of r²SCAN's highest alone. A height over it is from single points at both saddles, as the search left them, with spin tested only at a narrow gap. Relaxed HSE06 takes HSE06's."]}]}, {"charge": "−1", "start": {"hydrogen_is": "H on metal", "hydrogen": [{"nearest_O_Å": 2.493, "its_metals": "In at 1.88 Å (5 O), Ga at 1.95 Å (4 O)", "Bader_charge_e": -0.48}]}, "search": "63 relaxations at neighbouring places, 26 NEBs and 30 saddles", "ionising": "It can give electrons to the conduction band, as it becomes a hydroxyl. In r²SCAN the lowest such way found has its top 1.12 eV over the start. That is only an upper bound, and has no rate, since the band lies well over its true edge at this k-point.", "hops": [{"hop": "H moves among the metals", "saddles_on_the_way": 1, "H_moves_Å": [2.28], "film's_change": {"furthest_move": "O by 1.58 Å", "move_over_0.5_Å": "3 O", "bonds_broken": "1 In–O and 3 Zn–O", "bonds_made": "1 Ga–O and 1 Zn–O"}, "saddle": {"its_unstable_mode_moves_most": "H", "hydrogen": [{"nearest_O_Å": 2.622, "its_metals": "Zn at 1.61 Å (3 O)", "Bader_charge_e": -0.44}], "atoms_within_3.5_Å_of_the_moving_H_xyz": "H 0.00 0.00 0.00; Zn -0.85 0.77 -1.14; O 2.10 0.75 -1.38; O -2.12 1.53 0.22; Ga -1.75 0.67 1.86; Zn 2.67 -0.28 0.19; O -0.36 -2.68 0.08; O -0.28 -0.06 2.75; In 0.19 -2.02 1.95; O -1.78 -0.64 -2.27; O 2.13 -1.10 1.92; O 2.58 1.53 1.38; Zn -1.76 -2.42 -1.39; Ga 0.98 -2.94 -1.14; Zn 1.90 -0.67 -2.64; O 2.56 -2.15 -0.69; In 2.13 2.66 -0.40; Zn 1.58 0.74 2.99; O -0.74 2.26 -2.52", "imaginary_wavenumber_cm⁻¹": 96}, "end": {"hydrogen_is": "H on metal", "hydrogen": [{"nearest_O_Å": 2.527, "its_metals": "Zn at 1.64 Å (3 O), Zn at 1.76 Å (4 O)", "Bader_charge_e": -0.45}]}, "end_over_the_start_eV": {"r²SCAN": 0.29, "HSE06": 0.33, "DD-PBE0": 0.34, "HISS": 0.35, "HSE06, relaxed": 0.34}, "barrier_eV": {"r²SCAN": 0.56, "HSE06": 0.66, "DD-PBE0": 0.67, "HISS": 0.74, "HSE06, relaxed": 0.66}, "barrier's_range_across_methods": {"eV": 0.18, "percent_of_their_mean": 27}, "zero-point_change_eV": -0.03, "rates": {"100 °C": {"prefactor_THz": 5.7, "log10_of_the_rate_per_second": {"r²SCAN": 5.2, "HSE06": 3.9, "DD-PBE0": 3.7, "HISS": 2.8, "HSE06, relaxed": 3.8}, "range_in_decades": 2.4, "H's_rate_over_D's": 1.1}, "250 °C": {"prefactor_THz": 5.1, "log10_of_the_rate_per_second": {"r²SCAN": 7.3, "HSE06": 6.4, "DD-PBE0": 6.2, "HISS": 5.6, "HSE06, relaxed": 6.3}, "range_in_decades": 1.7, "H's_rate_over_D's": 1.1}, "400 °C": {"prefactor_THz": 4.9, "log10_of_the_rate_per_second": {"r²SCAN": 8.5, "HSE06": 7.8, "DD-PBE0": 7.6, "HISS": 7.2, "HSE06, relaxed": 7.7}, "range_in_decades": 1.3, "H's_rate_over_D's": 1.1}}}, {"hop": "H moves among the metals", "saddles_on_the_way": 1, "H_moves_Å": [3.04], "film's_change": {"furthest_move": "O by 1.63 Å", "move_over_0.5_Å": "2 O and 1 Zn", "bonds_broken": "1 In–O and 3 Zn–O", "bonds_made": "1 In–O and 2 Zn–O"}, "saddle": {"its_unstable_mode_moves_most": "H", "hydrogen": [{"nearest_O_Å": 2.07, "its_metals": "In at 1.70 Å (5 O)", "Bader_charge_e": -0.32}], "atoms_within_3.5_Å_of_the_moving_H_xyz": "H 0.00 0.00 0.00; In 1.64 0.17 0.44; O -1.58 -1.34 -0.01; Ga -2.23 0.25 -0.54; O 1.29 0.38 -1.92; O -1.72 1.79 0.33; O 0.76 -0.51 2.42; In -1.11 -1.43 2.02; Ga -0.18 2.74 0.55; O 1.29 2.11 1.48; Zn -0.31 -0.17 -3.02; O -2.12 0.28 -2.35", "imaginary_wavenumber_cm⁻¹": 237}, "end": {"hydrogen_is": "H on metal", "hydrogen": [{"nearest_O_Å": 2.493, "its_metals": "In at 1.83 Å (5 O), In at 2.28 Å (5 O)", "Bader_charge_e": -0.42}]}, "end_over_the_start_eV": {"r²SCAN": -0.2, "HSE06": -0.24, "DD-PBE0": -0.25, "HISS": -0.32, "HSE06, relaxed": -0.23}, "barrier_eV": {"r²SCAN": 0.56, "HSE06": 0.47, "DD-PBE0": 0.47, "HISS": 0.4, "HSE06, relaxed": 0.49}, "barrier's_range_across_methods": {"eV": 0.16, "percent_of_their_mean": 34}, "zero-point_change_eV": 0.06, "rates": {"100 °C": {"prefactor_THz": 0.055, "log10_of_the_rate_per_second": {"r²SCAN": 3.2, "HSE06": 4.4, "DD-PBE0": 4.5, "HISS": 5.4, "HSE06, relaxed": 4.2}, "range_in_decades": 2.2, "H's_rate_over_D's": 1.1}, "250 °C": {"prefactor_THz": 0.077, "log10_of_the_rate_per_second": {"r²SCAN": 5.5, "HSE06": 6.3, "DD-PBE0": 6.4, "HISS": 7.1, "HSE06, relaxed": 6.2}, "range_in_decades": 1.6, "H's_rate_over_D's": 1.1}, "400 °C": {"prefactor_THz": 0.091, "log10_of_the_rate_per_second": {"r²SCAN": 6.8, "HSE06": 7.4, "DD-PBE0": 7.5, "HISS": 8.0, "HSE06, relaxed": 7.3}, "range_in_decades": 1.2, "H's_rate_over_D's": 1.2}}}]}], "note_on_the_runs": "A run of rough relaxations has up to four, with the time of all and the steps of the longest.", "run_times": ["rough r²SCAN relaxations of a search, in our DFT code, 26 runs (169 atoms): 108 to 633 s each on 8 vCPUs (AMD EPYC).", "rough r²SCAN bands, with their saddles and descents, in our DFT code, 72 runs (169 atoms): 155 to 2,041 s each on 8 vCPUs (AMD EPYC, Intel Xeon).", "r²SCAN saddle search and single point, in our DFT code, 6 runs (169 atoms): 203 to 371 s each on 8 vCPUs (AMD EPYC).", "single points in HSE06, DD-PBE0, HISS, with the search for lower states, in our DFT code, 10 runs (169 atoms): 36 to 55 s each on one H200.", "HSE06 saddle search and single point, in our DFT code, 5 runs (169 atoms): 27 to 36 s each on one H200.", "r²SCAN relaxation and single point, in our DFT code, 5 runs (169 atoms): 181 to 219 s each on 8 vCPUs (AMD EPYC, Intel Xeon).", "HSE06 relaxation and single point, in our DFT code, 5 runs (169 atoms): 20 to 25 s each on one H200.", "the whole cell's rough r²SCAN force constants, by finite differences, in our DFT code, 7 runs (169 atoms): 164 to 418 s each on one H200.", "the whole cell's rough r²SCAN force constants, by finite differences, in our DFT code, 2 runs (169 atoms): 171 to 196 s each on one H100.", "single points in r²SCAN, HSE06, DD-PBE0, HISS, with the search for lower states, in our DFT code, 3 runs (169 atoms): 40 to 52 s each on one H100."]}